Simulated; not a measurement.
{"formula": "Ba2CeBe2P4", "space_group": "C2/m", "property": "electric field gradients and quadrupole couplings", "method": {"name": "r²SCAN", "program": "dft", "known_error": "In our tests on 74 crystals, 83 quadrupole couplings of various elements lay typically 10% from the measured ones, and within 25% four times in five, though small ones can be far off."}, "notes": ["The gradients are for atoms at rest. Vzz is the tensor's principal value of largest size. A coupling is the size of eQVzz/h, for the isotope's tabulated quadrupole moment Q (Stone, IAEA, INDC(NDS)-0833, 2021). A site's number counts its element's sites in the structure's order.", "Spin–orbit coupling is left out, which can move the gradients at and beside Ce. In our tests it moved some heavy elements' by next to nothing, and Bi's in Bi₂Se₃ by over half.", "The remaining notes are on the crystal's structure and ground state.", "r²SCAN leaves the 4f electron of trivalent Ce at the Fermi level, which can make an insulator a metal. A partly filled 4f shell has several states in r²SCAN, and a calculation can end in one that is up to 0.1 eV per atom above the lowest."], "caution": "The crystal's structure or ground state is in some doubt; see the notes after the results.", "values": {"sites": {"Ba": {"Vzz_1e21_V_per_m2": -3.96, "asymmetry": 0.12, "Vzz_axis": "towards a neighbouring Be", "isotope": "137Ba", "quadrupole_coupling_size_MHz": 22.6, "highest_NQR_line_MHz": 11.3}, "Ce": {"Vzz_1e21_V_per_m2": null}, "Be": {"Vzz_1e21_V_per_m2": -0.091, "asymmetry": 0.76, "isotope": "9Be", "quadrupole_coupling_size_MHz": 0.117, "highest_NQR_line_MHz": 0.064}, "P1": {"Vzz_1e21_V_per_m2": -2.69, "asymmetry": 0.13}, "P2": {"Vzz_1e21_V_per_m2": 2.83, "asymmetry": 0.26}}}, "structure": {"cell": {"a": 14.923, "b": 4.001, "c": 7.459, "beta": 110.96}, "sites": [["Ba", "4i", 0.1367, 0, 0.5746], ["Ce", "2a", 0, 0, 0], ["Be", "4i", 0.3244, 0, 0.0224], ["P", "4i", 0.205, 0, 0.1506], ["P", "4i", 0.4734, 0, 0.238]], "relaxed_in": "r²SCAN", "starting_structure": "a calculated one from the Alexandria database"}, "ground_state": {"method": "r²SCAN", "program": "dft", "energy_above_hull_meV_per_atom": 44, "magnetic_order": "none"}, "notes_on_the_results": {"notes": ["In 10²¹ V/m², Vzz comes out as +12.2 (asymmetry 0.14) at Ce. That isn't given as a value, since the f shell may be partly filled, and this calculation can't be relied on for which of its orbitals are filled.", "The remaining notes are on the crystal's structure and ground state.", "At its size, the gap in r²SCAN is typically 20 to 40% too narrow, by our tests, and can be under half the real one.", "Its Ce comes out tetravalent, with no moment, which is doubtful in a compound without N, O, F or Cl: in our tests Ce was trivalent in all 30 such compounds that had a gap and a measured structure, though most of their formulas ask for that. So the real crystal, if it exists, may have moments on Ce, and then a narrower gap or none, whatever the method's usual error."]}, "run_times": {"this_property": ["r²SCAN single point with electric field gradients (9 atoms, 200 k-points): 36 s on 4 vCPUs (Intel Xeon)."]}}